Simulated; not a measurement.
{"formula": "Sr2CaSnS4", "space_group": "P2/m", "property": "Mössbauer parameters", "of": {"nucleus": "119Sn"}, "method": {"name": "r²SCAN+rVV10", "program": "dft", "known_error": "In our tests its isomer shifts missed 27 measured ones by 0.12 mm/s on average, and its splittings were typically a quarter off, and too large for tin(II)."}, "notes": ["The parameters are for atoms at rest. Velocities are for the γ ray of 23.87 keV. The splitting has the sign of eQVzz, for the excited level's tabulated quadrupole moment Q of −132 mb (Stone, IAEA, INDC(NDS)-0833, 2021).", "The isomer shift is against CaSnO₃ or SnO₂, from the density at the nucleus by a straight line that is fitted to the measured shifts of 27 sites. How well it ranks similar crystals hasn't been tested.", "Spin–orbit coupling is left out, which can move the gradients at and beside Sn. In our tests it moved some heavy elements' by next to nothing, and Bi's in Bi₂Se₃ by over half.", "The remaining notes are on the crystal's structure and ground state.", "The gap in r²SCAN+rVV10 is typically 20 to 30% too narrow, by our tests."], "structure": {"cell": {"a": 7.19, "b": 4.164, "c": 7.246, "beta": 109.43}, "sites": [["Sr", "1a", 0, 0, 0], ["Sr", "1f", 0, 0.5, 0.5], ["Ca", "1e", 0.5, 0.5, 0], ["Sn", "1g", 0.5, 0, 0.5], ["S", "2m", 0.2605, 0, 0.7578], ["S", "2n", 0.2574, 0.5, 0.2473]], "relaxed_in": "r²SCAN+rVV10", "starting_structure": "a calculated one from the Alexandria database"}, "values": {"sites": {"Sn": {"isomer_shift_mm_per_s": 4.12, "quadrupole_splitting_mm_per_s": -0.02, "Vzz_1e21_V_per_m2": 0.24, "asymmetry": 0.18, "Vzz_axis": "at 46° to its shortest bond (to S)"}}}, "ground_state": {"method": "r²SCAN+rVV10", "program": "dft", "energy_above_hull_meV_per_atom": 57, "magnetic_order": "none"}, "notes_on_the_results": {"notes": ["By Löwdin's projections, Sn's valence shell holds 1.89 s and 1.54 p electrons, of which the p orbital along the axis of Vzz holds 0.51 electrons, and the two across it 0.51 each on average. These counts move charge from anions to cations, so they compare only between sites with like neighbours, and to about 0.03 electron. In our tests an imbalance of under 0.2 electron followed the gradient poorly. In a few test crystals an s electron was worth about +3.6 mm/s of shift, and a p electron −0.4."]}, "run_times": {"this_property": ["r²SCAN+rVV10 single point with electric field gradients (8 atoms, 200 k-points): 11 s on 4 vCPUs (AMD EPYC).", "r²SCAN+rVV10 single point (8 atoms, 200 k-points): 23 s on 4 vCPUs (AMD EPYC).", "Together these used 2.3 vCPU-minutes."]}}